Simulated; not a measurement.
{"formula": "Y6Fe2In", "space_group": "Immm", "property": "magnetic ground state among collinear orders", "method": {"name": "r²SCAN", "program": "dft", "known_error": "On metals of V to Ni other than oxides and halides in our tests, it told rightly whether a magnet has a net moment or is an antiferromagnet in 82 of 96, made strong magnets' net moments 14% too large on average, and gave moments to 13 of 22 that have no magnetic order. Its competing phases and elements may have used any of our builds. Put on one zero, their energies agreed within 0.13 meV per atom in nine of ten, but about one magnetic run in fifty ended in another state."}, "notes": ["The moments are spins alone, and a site's is that within a sphere whose radius is about 0.4 of its atom's shortest bond.", "A label such as Y1 counts that element's sites, in the structure's order.", "Moments that are too large can reverse the polarisation's sign, as they do in iron.", "r²SCAN puts the magnetic metals Cr, Fe and Co too low in energy beside many of their compounds, so one that has been made can seem unstable, most of all where that element is among its competing phases.", "In our tests r²SCAN made most magnetic metals' net moments too large, a few by over half. A weak moment can be several times too large, and even a large one may not be real."], "caution": "Some of these results are doubtful; see the notes after them.", "values": {"magnetic_order": "ferromagnetic", "kind_of_order_is_decided_in_this_method": false, "net_moment_μB_per_formula_unit": 2.03, "magnetisation_T": 0.099, "site_moments_μB": {"Y1": -0.12, "Y2": -0.2, "Y3": -0.22, "Fe1": 2.47, "Fe2": 2.27}, "spin_polarisation_at_fermi_level_percent": -21, "list_of_orders": [{"order": "parallel spins", "energy_meV_per_magnetic_atom": 0}, {"order": "spins opposed in none of the Fe2–Fe2 pairs at 2.21 Å, none of the Fe1–Fe2 pairs at 4.13 Å, half at 6.19 Å and none of the Fe1–Fe1 pairs at 7.41 Å", "energy_meV_per_magnetic_atom": 4.8}, {"order": "spins opposed in none of the Fe2–Fe2 pairs at 2.21 Å, none of the Fe1–Fe2 pairs at 4.13 Å, half at 6.19 Å and all of the Fe1–Fe1 pairs at 7.41 Å", "energy_meV_per_magnetic_atom": 5.3}, {"order": "spins opposed in all of the Fe2–Fe2 pairs at 2.21 Å, none of the Fe1–Fe2 pairs at 4.13 Å, half at 6.19 Å and all of the Fe1–Fe1 pairs at 7.41 Å", "energy_meV_per_magnetic_atom": 141}]}, "structure": {"cell": {"a": 9.676, "b": 9.719, "c": 10.139}, "sites": [["Y", "8l", 0, 0.2895, 0.2335], ["Y", "8m", 0.2039, 0, 0.1857], ["Y", "8n", 0.285, 0.3135, 0], ["Fe", "4g", 0, 0.1187, 0], ["Fe", "4i", 0, 0, 0.3911], ["In", "2b", 0, 0.5, 0.5], ["In", "2d", 0.5, 0, 0.5]], "relaxed_in": "r²SCAN", "starting_structure": "a calculated one from the Alexandria database"}, "ground_state": {"method": "r²SCAN", "program": "dft", "energy_above_hull_meV_per_atom": 42}, "notes_on_the_results": {"notes": ["By their coarse meshes of k-points, the list's energies can be several meV off.", "The polarisation is averaged over about 0.1 eV, and is negative since it favours the minority spin.", "The magnetic order is undecided, since the lowest states are too close to rank with confidence. One of them has opposed spins and no net moment, and the values are for another.", "This is the lowest state found from 25 collinear starts. The list's distances and energies, per Fe, are from rougher runs with fewer k-points, on the structure relaxed from parallel spins. With the two compared states relaxed and with the full k-points, the best other state (spins opposed in none of the Fe2–Fe2 pairs at 2.21 Å, none of Fe1–Fe2 at 4.13 Å, half at 6.19 Å and all of Fe1–Fe1 at 7.41 Å) lies 3.1 meV per Fe higher. The list leaves out further states, from +8.3 up."]}}